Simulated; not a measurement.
{"formula": "TlSrTaS4", "space_group": "P2_1/m", "property": "electric field gradients and quadrupole couplings", "method": {"name": "r²SCAN+rVV10", "program": "dft", "known_error": "In our tests on 74 crystals, 83 quadrupole couplings of various elements lay typically 10% from the measured ones, and within 25% four times in five, though small ones can be far off."}, "notes": ["The gradients are for atoms at rest. Vzz is the tensor's principal value of largest size. A coupling is the size of eQVzz/h, for the isotope's tabulated quadrupole moment Q (Stone, IAEA, INDC(NDS)-0833, 2021). A site's number counts its element's sites in the structure's order.", "Spin–orbit coupling is left out, which can move the gradients at and beside Tl and Ta. In our tests it moved some heavy elements' by next to nothing, and Bi's in Bi₂Se₃ by over half.", "We haven't compared a gradient at Tl with measurement, so the known error doesn't cover it.", "The remaining notes are on the crystal's structure and ground state.", "The gap in r²SCAN+rVV10 is typically 20 to 30% too narrow, by our tests."], "caution": "Some of these results are doubtful; see the notes after them.", "structure": {"cell": {"a": 7.011, "b": 6.821, "c": 8.623, "beta": 107.68}, "sites": [["Tl", "2e", 0.229, 0.25, 0.4345], ["Sr", "2e", 0.2655, 0.25, 0.943], ["Ta", "2e", 0.7137, 0.25, 0.8088], ["S", "2e", 0.9051, 0.25, 0.073], ["S", "2e", 0.9081, 0.25, 0.6412], ["S", "4f", 0.4987, 0.0093, 0.2361]], "relaxed_in": "r²SCAN+rVV10", "starting_structure": "a calculated one from the Alexandria database"}, "values": {"sites": {"Tl": {"Vzz_1e21_V_per_m2": -2.8, "asymmetry": 0.29}, "Sr": {"Vzz_1e21_V_per_m2": 3.92, "asymmetry": 0.45, "isotope": "87Sr", "quadrupole_coupling_size_MHz": 28.9, "highest_NQR_line_MHz": 4.74}, "Ta": {"Vzz_1e21_V_per_m2": -10.2, "asymmetry": 0.57, "isotope": "181Ta", "quadrupole_coupling_size_MHz": 782, "highest_NQR_line_MHz": 162}, "S1": {"Vzz_1e21_V_per_m2": -1.04, "asymmetry": 0.98, "isotope": "33S", "quadrupole_coupling_size_MHz": 1.74, "highest_NQR_line_MHz": 0.999}, "S2": {"Vzz_1e21_V_per_m2": -1.1, "asymmetry": 0.82, "Vzz_axis": "at 26° to its shortest bond (to Ta)", "isotope": "33S", "quadrupole_coupling_size_MHz": 1.84, "highest_NQR_line_MHz": 1.02}, "S3": {"Vzz_1e21_V_per_m2": -2.0, "asymmetry": 0.37, "Vzz_axis": "towards a neighbouring Ta", "isotope": "33S", "quadrupole_coupling_size_MHz": 3.35, "highest_NQR_line_MHz": 1.72}}}, "ground_state": {"method": "r²SCAN+rVV10", "program": "dft", "energy_above_hull_meV_per_atom": 24, "magnetic_order": "none"}, "notes_on_the_results": {"notes": ["By Löwdin's projections, S1's p orbital along the axis of Vzz holds 1.52 electrons, and the two across it 1.55 each on average; S2's p orbital along the axis of Vzz holds 1.51 electrons, and the two across it 1.56 each on average; S3's p orbital along the axis of Vzz holds 1.49 electrons, and the two across it 1.55 each on average. These counts move charge from anions to cations, so they compare only between sites with like neighbours, and to about 0.03 electron. In our tests an imbalance of under 0.2 electron followed the gradient poorly.", "Where the asymmetry is near 1, Vzz's sign and axis say little."]}, "run_times": {"this_property": ["r²SCAN+rVV10 single point with electric field gradients (14 atoms, 96 k-points): 12 s on 16 vCPUs (Intel Xeon).", "r²SCAN+rVV10 single point (14 atoms, 96 k-points): 24 s on 16 vCPUs (Intel Xeon).", "Together these used 9.6 vCPU-minutes."]}}